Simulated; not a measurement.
{"series": "Core levels after a step on hydroxylated bixbyite In₂O₃(111), with 3.4 bridging OH per nm²: TiL₄ binds at O–H and loses L as HL", "what_changes": "the ligand L", "about": "These values are gathered from the members' own records, and the series may have further members that aren't given here. A pair of members is compared in the methods that have both. The methods disagree on it if two put it in opposite orders, each by more than any stated margin, and it's otherwise too close to tell if one is within that margin. Signs are counted likewise. A percentage is null where the mean size is within the margin. Agreement between methods doesn't show that they're right.", "quantities": [{"quantity": "Ti 2p3/2 binding energy from the clean face's vacuum level, in eV", "methods_and_checks": ["Plane-wave PAW DFT in VASP 6.6.1, as the difference of total energies with and without a core hole, corrected on a surface for the hole's periodic images. Each functional takes the same structure, which r²SCAN+rVV10 in our DFT code relaxed, mostly from a learned potential's proposal. Each element's binding energies are tied to one measured line, so the functionals' agreement on their size shows little, and it's their changes between members that test them. The runs have a frozen core, and on our test molecules r²SCAN's 2p shifts of Al, Si, P and S were on average 6 to 7% larger than all-electron PySCF's, by up to 0.6 eV, and some metals' were off by as large a share or more. A small shift whose initial- and final-state parts nearly cancel can be off by a larger one. A member with unlike atoms of an element gives the sort that its note names. Unless the quantity names an element, that atom can be of another element from one member to the next, as the one that binds comes first. Outside metals each face has its own zero, its vacuum level, so a change of binding energy between faces includes that of their potentials, and spectra wouldn't show it as it stands. Members can differ in their site and coverage, and their own records have the known errors."], "members": [{"member": "NMe₂", "note": "2p3/2 of Ti in C6H18N3Ti, bonded to 3 N, and to O of the surface; its own record has a doubt; its sort is unchecked against measurements", "r²SCAN": 460.46, "HSE06": 460.46, "PBEsol": 460.2}, {"member": "OiPr", "note": "2p3/2 of Ti in C9H21O3Ti, bonded to 3 O, and to O of the surface; its sort is unchecked against measurements", "r²SCAN": 461.44, "HSE06": 461.6, "PBEsol": 461.1}], "agreement": {"margin": 0.1, "all methods": {"on_each_member's_sign": {"agree": 2, "disagree": 0}, "on_each_pair's_order": {"agree": 1, "disagree": 0}}, "HSE06 against r²SCAN": {"on_each_member's_sign": {"agree": 2, "disagree": 0}, "on_each_pair's_order": {"agree": 1, "disagree": 0}, "mean_difference": 0.08, "mean_absolute_difference_as_percent_of_the_mean_size": 0.0, "mean_absolute_difference_in_changes_between_members_as_percent_of_their_mean_size": 16.3}, "PBEsol against r²SCAN": {"on_each_member's_sign": {"agree": 2, "disagree": 0}, "on_each_pair's_order": {"agree": 1, "disagree": 0}, "mean_difference": -0.3, "mean_absolute_difference_as_percent_of_the_mean_size": 0.1, "mean_absolute_difference_in_changes_between_members_as_percent_of_their_mean_size": 8.2}}}, {"quantity": "C 1s binding energy from the clean face's vacuum level, in eV", "methods_and_checks": ["Plane-wave PAW DFT in VASP 6.6.1, as the difference of total energies with and without a core hole, corrected on a surface for the hole's periodic images. Each functional takes the same structure, which r²SCAN+rVV10 in our DFT code relaxed, mostly from a learned potential's proposal. Each element's binding energies are tied to one measured line, so the functionals' agreement on their size shows little, and it's their changes between members that test them. The runs have a frozen core, and on our test molecules r²SCAN's 2p shifts of Al, Si, P and S were on average 6 to 7% larger than all-electron PySCF's, by up to 0.6 eV, and some metals' were off by as large a share or more. A small shift whose initial- and final-state parts nearly cancel can be off by a larger one. A member with unlike atoms of an element gives the sort that its note names. Unless the quantity names an element, that atom can be of another element from one member to the next, as the one that binds comes first. Outside metals each face has its own zero, its vacuum level, so a change of binding energy between faces includes that of their potentials, and spectra wouldn't show it as it stands. Members can differ in their site and coverage, and their own records have the known errors."], "members": [{"member": "NMe₂", "note": "1s of C in C6H18N3Ti, bonded to 3 H and N; its own record has a doubt; its sort is unchecked against measurements", "r²SCAN": 289.8, "HSE06": 289.83, "PBEsol": 289.75}, {"member": "OiPr", "note": "1s of C in C9H21O3Ti, bonded to H, O and 2 C; its sort is unchecked against measurements", "r²SCAN": 290.82, "HSE06": 290.91, "PBEsol": 290.78}], "agreement": {"margin": 0.1, "all methods": {"on_each_member's_sign": {"agree": 2, "disagree": 0}, "on_each_pair's_order": {"agree": 1, "disagree": 0}}, "HSE06 against r²SCAN": {"on_each_member's_sign": {"agree": 2, "disagree": 0}, "on_each_pair's_order": {"agree": 1, "disagree": 0}, "mean_difference": 0.06, "mean_absolute_difference_as_percent_of_the_mean_size": 0.0, "mean_absolute_difference_in_changes_between_members_as_percent_of_their_mean_size": 5.9}, "PBEsol against r²SCAN": {"on_each_member's_sign": {"agree": 2, "disagree": 0}, "on_each_pair's_order": {"agree": 1, "disagree": 0}, "mean_difference": -0.045, "mean_absolute_difference_as_percent_of_the_mean_size": 0.0, "mean_absolute_difference_in_changes_between_members_as_percent_of_their_mean_size": 1.0}}}, {"quantity": "shift from the substrate's own line, of a surface atom that the species has changed, in eV", "methods_and_checks": ["Plane-wave PAW DFT in VASP 6.6.1, as the difference of total energies with and without a core hole, corrected on a surface for the hole's periodic images. Each functional takes the same structure, which r²SCAN+rVV10 in our DFT code relaxed, mostly from a learned potential's proposal. Each element's binding energies are tied to one measured line, so the functionals' agreement on their size shows little, and it's their changes between members that test them. The runs have a frozen core, and on our test molecules r²SCAN's 2p shifts of Al, Si, P and S were on average 6 to 7% larger than all-electron PySCF's, by up to 0.6 eV, and some metals' were off by as large a share or more. A small shift whose initial- and final-state parts nearly cancel can be off by a larger one. A member with unlike atoms of an element gives the sort that its note names. Unless the quantity names an element, that atom can be of another element from one member to the next, as the one that binds comes first. Outside metals each face has its own zero, its vacuum level, so a change of binding energy between faces includes that of their potentials, and spectra wouldn't show it as it stands. Members can differ in their site and coverage, and their own records have the known errors."], "members": [{"member": "NMe₂", "note": "3d5/2 of surface In bonded to 5 O, and to N of the species; its own record has a doubt; its sort is unchecked against measurements", "r²SCAN": -0.12, "HSE06": -0.12, "PBEsol": -0.12}, {"member": "OiPr", "note": "3d5/2 of surface In bonded to 5 O, and to O of the species; its sort is unchecked against measurements", "r²SCAN": 0.17, "HSE06": 0.18, "PBEsol": 0.16}], "agreement": {"margin": 0.1, "all methods": {"on_each_member's_sign": {"agree": 2, "disagree": 0}, "on_each_pair's_order": {"agree": 1, "disagree": 0}}, "HSE06 against r²SCAN": {"on_each_member's_sign": {"agree": 2, "disagree": 0}, "on_each_pair's_order": {"agree": 1, "disagree": 0}, "mean_difference": 0.005, "mean_absolute_difference_as_percent_of_the_mean_size": 3.4, "mean_absolute_difference_in_changes_between_members_as_percent_of_their_mean_size": 3.4}, "PBEsol against r²SCAN": {"on_each_member's_sign": {"agree": 2, "disagree": 0}, "on_each_pair's_order": {"agree": 1, "disagree": 0}, "mean_difference": -0.005, "mean_absolute_difference_as_percent_of_the_mean_size": 3.4, "mean_absolute_difference_in_changes_between_members_as_percent_of_their_mean_size": 3.4}}}]}